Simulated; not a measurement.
{"formula": "Na2ZnTiO4", "space_group": "I-4", "property": "effective masses", "method": {"name": "r²SCAN without spin–orbit coupling or phonons, as the bare bands' conductivity masses, averaged over each edge's carriers at 300 K", "program": "The DFT code and BoltzTraP2 26.3.1", "known_error": "We have no test on bands as narrow as its holes', whose masses depend strongly on the functional, and whose real carriers often hop as small polarons, while in our tests the electrons' masses of 12 semiconductors were 8% off HSE06's."}, "notes": ["A carrier's mass is the harmonic mean over directions.", "The distance to the next band is the least at one k-point, among the states within 0.1 eV of the edge.", "Coordinates of k are in the reciprocal axes of the conventional cell.", "The remaining notes are on the crystal's structure and ground state.", "In a wide-gap oxide of Ti, V, Nb, Ta, Mo or W, the gap in r²SCAN is typically 0 to 15% below the measured edge of absorption, by our tests."], "values": {"electron_mass_mₑ": 0.67, "electron_masses_by_direction_mₑ": {"in the ab plane": 0.67, "along c": 0.66}, "electron_density_of_states_mass_mₑ": 0.66, "effective_density_of_conduction_states_at_300_K_per_cm3": 1.4e+19, "conduction_bottom_at": "Γ", "distance_to_the_next_conduction_band_eV": 1.1, "hole_mass_mₑ": 3.7, "hole_masses_by_direction_mₑ": {"in the ab plane": 2.7, "along c": 15}, "hole_density_of_states_mass_mₑ": 8.0, "effective_density_of_valence_states_at_300_K_per_cm3": 5.7e+20, "valence_top_at": "zone-boundary point k = (0.5, 0.5, 0)", "distance_to_the_next_valence_band_eV": 0.1}, "structure": {"cell": {"a": 5.1, "c": 8.365}, "sites": [["Na", "2a", 0, 0, 0], ["Na", "2c", 0, 0.5, 0.25], ["Zn", "2b", 0, 0, 0.5], ["Ti", "2d", 0, 0.5, 0.75], ["O", "8g", 0.1811, 0.2638, 0.6293]], "relaxed_in": "r²SCAN", "starting_structure": "a calculated one from the Alexandria database"}, "ground_state": {"method": "r²SCAN", "program": "dft", "energy_above_hull_meV_per_atom": 30, "magnetic_order": "none"}, "run_times": {"this_property": ["r²SCAN single point with band energies, 2 runs (8 atoms, 5×5×5 k-mesh): 6 s (bands at 78 k-points) and 13 s (bands at 199 k-points) on 4 vCPUs.", "r²SCAN single point with band energies, 3 runs (8 atoms, 5×5×5 k-mesh): from 8 s to 11 s (both of those: bands at 320 k-points) on 16 vCPUs (Intel Xeon), summing to 29 s.", "BoltzTraP2, band interpolation and Boltzmann transport (8 atoms, 4 bands, 537 irreducible k-points): 8 s on 4 vCPUs (Intel Xeon).", "Together these used 9.5 vCPU-minutes."]}}